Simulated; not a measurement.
{"formula": "Tl2BeF4", "space_group": "Pnma", "property": "effective masses", "method": {"name": "r²SCAN without spin–orbit coupling or phonons, as the bare bands' conductivity masses, averaged over each edge's carriers at 300 K", "program": "The DFT code and BoltzTraP2 26.3.1"}, "notes": ["A carrier's mass is the harmonic mean over directions.", "The distance to the next band is the least at one k-point, among the states within 0.1 eV of the edge.", "Spin–orbit coupling on its heavy atoms can change the masses markedly.", "Coordinates of k are in the reciprocal axes of the conventional cell.", "The remaining notes are on the crystal's structure and ground state.", "Without spin–orbit coupling, the gap in r²SCAN of a halide of Tl or Pb is typically about 10% too narrow.", "With spin–orbit coupling a gap in r²SCAN is usually too narrow, so it needn't be nearer the real one than the gap without."], "caution": "Some of these results are doubtful; see the notes after them.", "structure": {"cell": {"a": 7.705, "b": 5.772, "c": 10.292}, "sites": [["Tl", "4c", 0.0154, 0.25, 0.1895], ["Tl", "4c", 0.3345, 0.25, 0.9085], ["Be", "4c", 0.2576, 0.25, 0.5794], ["F", "4c", 0.2009, 0.25, 0.4335], ["F", "4c", 0.4571, 0.25, 0.5927], ["F", "8d", 0.1789, 0.0295, 0.6429]], "relaxed_in": "r²SCAN", "starting_structure": "a measured one from the Crystallography Open Database"}, "values": {"electron_mass_mₑ": 0.68, "electron_masses_by_direction_mₑ": {"along b": 0.63, "along a": 0.69, "along c": 0.72}, "electron_density_of_states_mass_mₑ": 1.7, "effective_density_of_conduction_states_at_300_K_per_cm3": 5.5e+19, "conduction_bottom_at": "near k = (0.5, 0.38, 0)", "distance_to_the_next_conduction_band_eV": 0.0, "hole_mass_mₑ": 8.3, "hole_masses_by_direction_mₑ": {"along b": 7.5, "along c": 8.5, "along a": 9.0}, "hole_density_of_states_mass_mₑ": 14, "effective_density_of_valence_states_at_300_K_per_cm3": 1.3e+21, "valence_top_at": "zone-boundary point k = (0, 0.5, 0.5)", "distance_to_the_next_valence_band_eV": 0.0}, "ground_state": {"method": "r²SCAN", "program": "dft", "energy_above_hull_meV_per_atom": 0, "magnetic_order": "none"}, "notes_on_the_results": {"notes": ["Two bands meet at the conduction bottom.", "Two bands meet at the valence top."], "on_the_method": {"known_error": "We have no test on bands as narrow as its holes', whose masses depend strongly on the functional, and whose real carriers often hop as small polarons."}}, "run_times": {"this_property": ["r²SCAN single point with band energies, 6 runs (28 atoms, 24 k-points): from 12 s (bands at 30 k-points) to 43 s (bands at 320 k-points) on 16 vCPUs (AMD EPYC), summing to 2.9 min.", "r²SCAN single point with band energies (28 atoms, 24 k-points, bands at 2 k-points): 17 s on 4 vCPUs (AMD EPYC).", "BoltzTraP2, band interpolation and Boltzmann transport (28 atoms, 12 bands, 592 irreducible k-points): 16 s on 4 vCPUs (AMD EPYC).", "Together these used 49 vCPU-minutes."]}}